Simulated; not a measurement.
{"formula": "YAlO2S", "space_group": "P4mm", "property": "effective masses", "method": {"name": "r²SCAN without spin–orbit coupling or phonons, as the bare bands' conductivity masses, averaged over each edge's carriers at 300 K", "program": "The DFT code and BoltzTraP2 26.3.1", "known_error": "In our tests against HSE06 with spin–orbit coupling, r²SCAN's mean masses were 8% off for the electrons of 12 semiconductors and 13% off for the holes of nine, which were mostly too light."}, "notes": ["A carrier's mass is the harmonic mean over directions.", "The distance to the next band is the least at one k-point, among the states within 0.1 eV of the edge.", "The remaining notes are on the crystal's structure and ground state.", "The gap in r²SCAN is typically 20 to 30% too narrow, by our tests."], "structure": {"cell": {"a": 3.649, "c": 5.477}, "sites": [["Y", "1a", 0, 0, 0], ["Al", "1b", 0.5, 0.5, 0.3422], ["O", "2c", 0.5, 0, 0.2469], ["S", "1b", 0.5, 0.5, 0.7593]], "relaxed_in": "r²SCAN", "starting_structure": "a calculated one from the Open Quantum Materials Database"}, "values": {"electron_mass_mₑ": 0.51, "electron_masses_by_direction_mₑ": {"in the ab plane": 0.69, "along c": 0.34}, "electron_density_of_states_mass_mₑ": 0.53, "effective_density_of_conduction_states_at_300_K_per_cm3": 9.7e+18, "conduction_bottom_at": "Γ", "distance_to_the_next_conduction_band_eV": 0.77, "hole_mass_mₑ": 1.3, "hole_masses_by_direction_mₑ": {"in the ab plane": 0.87, "along c": 35}, "hole_density_of_states_mass_mₑ": 5.9, "effective_density_of_valence_states_at_300_K_per_cm3": 3.6e+20, "valence_top_at": "Γ", "distance_to_the_next_valence_band_eV": 0.0}, "ground_state": {"method": "r²SCAN", "program": "dft", "energy_above_hull_meV_per_atom": 72, "magnetic_order": "none"}, "notes_on_the_results": {"notes": ["Two bands meet at the valence top, to within 5 meV."]}, "run_times": {"this_property": ["r²SCAN single point with band energies, 7 runs (5 atoms, 150 k-points): from 6 s (bands at 1 k-point) to 12 s (bands at 320 k-points) on 4 vCPUs (AMD EPYC), summing to 69 s.", "BoltzTraP2, band interpolation and Boltzmann transport (5 atoms, 3 bands, 740 irreducible k-points): 47 s on 4 vCPUs (AMD EPYC).", "Together these used 7.7 vCPU-minutes."]}}